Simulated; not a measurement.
{"molecule": "BH2(tBu)", "what": "The cross section and rate for the ionisation of (tert-butyl)borane by electrons, with its polarisability, in the gas", "formula": "C4H11B", "ligands": {"tBu": "tert-butyl"}, "about": "Each species is calculated as one molecule in vacuum, in its lowest form found. Molecules are chosen to fill series, and some have never been made.", "series": ["The ions of MH2(tBu), in the gas", "The ions of B(tBu)X2, in the gas", "The ions of BH2X, in the gas", "The ions of BH₃₋ₙ(tBu)ₙ, in the gas"], "method": {"structure": "The lowest form found of the neutral, a singlet, from starts that the learned potential OrbMol-v2 proposed. It was relaxed in ωB97X-D3(BJ), in PySCF.", "cross_section": "The binary-encounter-Bethe (BEB) model of Kim and Rudd (Phys. Rev. A 50, 3954), a formula with no fitted constant, on the binding and kinetic energies of Hartree–Fock orbitals from PySCF 2.15.1. Those are in def2-TZVP. The level with the largest share (100%) of the orbital that ωB97X-D3(BJ)'s ion lacks is moved to ωB97M-V's vertical ionisation energy, as is any that lies above that, and the others keep Hartree–Fock's energies, which are often too deep. The rates depend strongly on those levels, so they're rougher than the peak. It's the total over all the ions that a collision gives, but leaves out excitation followed by autoionisation. Orbitals of like energies are listed together.", "on_G₀W₀'s_levels": "The same sum, on ωB97X-D3(BJ)'s orbitals in that basis, with their binding energies from PySCF's G₀W₀ (density-fitted, by analytic continuation), and with no level moved. Each estimates a band of the photoelectron spectrum, without spin–orbit coupling, though beyond about 20 eV a real band often breaks up into satellites. Levels that DFT puts deeper than 40 eV only keep DFT's energies, and are marked so. A level's make-up is Löwdin's, in the free atoms' orbitals.", "dipole_and_polarisability": "ωB97M-V without its VV10 term, in PySCF, with all electrons in x2c-TZVPPall and diffuse functions. The polarisability is the electronic part alone, from the dipole in small static fields."}, "checks_against_measurements": ["On 13 measured peak cross sections of main-group molecules (etchants, CO2 and halides of Si, Ga, Ge and Sn), BEB on Hartree–Fock's levels is off by a mean of 1.54 Å² (20.6%), and it misses the limits that were set beforehand (20% in values, 50% in their differences, and 85% of those with the right sign). Its mean signed error is -9.8%, and its largest is 3.71 Å². Its differences between related molecules are 38% off, and 10 of the 11 that are clearly not zero have the right sign. On those 13, BEB on G₀W₀'s levels is off by 22.7%, and misses the limits too. On 7 more (alcohols, oxides of nitrogen and C2H2), which are too few to judge, the two are off by 12.5% and 20.6%, or 16.1% and 19.5% with a rough value for SiMe4.", "The rates, and the cross sections away from the peak, aren't checked.", "On 240 measured photoelectron bands up to 20 eV, of 50 small closed-shell molecules with no metal (matched in order), G₀W₀ is off by a mean of 0.24 eV (1.6%) and at most 1.0 eV, which passes the limit of 3% that was set beforehand. On 58 measured first bands of closed shells, many with heavy atoms, G₀W₀ is off by a mean of 0.15 eV (1.3%) and at most 0.5 eV, which passes the limit of 3% that was set beforehand. Radicals' aren't checked.", "On 16 measured polarisabilities (of hydrides, halides, three metallocenes and OsO4), ωB97M-V is off by a mean of 0.31 Å³ (3.6%), which passes the limit of 6% that was set beforehand, as do its trends. It had no case like this one, so this counts as unchecked."], "vertical_ionisation_energy_eV": {"ωB97M-V": 10.34, "PBE0-D3(BJ)": 10.1, "r²SCAN-D4": 9.94, "B2GP-PLYP-D3(BJ)": 10.32, "CCSD(T)": 10.47}, "Hartree–Fock_orbitals_[binding_eV,kinetic_eV,electrons]": [[11.3, 32.9, 2, "moved to the ionisation energy"], [12.3, 30.1, 2], [12.7, 33.5, 2], [13.1, 26.2, 2], [13.9, 28.3, 2], [14.7, 26.1, 4], [16.0, 24.7, 4], [16.4, 24.9, 2], [18.2, 26.8, 2], [21.2, 33.1, 2], [25.2, 34.5, 4], [29.4, 34.2, 2], [206.6, 296.7, 2], [305.2, 435.9, 8]], "BEB_cross_section_Å²": {"12 eV": 0.203, "15 eV": 1.2, "20 eV": 4.18, "30 eV": 8.73, "50 eV": 12.5, "70 eV": 13.3, "100 eV": 12.9, "200 eV": 10.1, "500 eV": 5.89, "1000 eV": 3.55}, "its_peak": {"eV": 74, "Å²": 13.3}, "BEB_rate_coefficient_for_Maxwellian_electrons_m³_per_s": {"kT = 2 eV": {"value": 1.9e-16, "with_the_methods'_highest_and_lowest_ionisation_energies": [1.8e-16, 2.1e-16]}, "kT = 3 eV": {"value": 1.9e-15, "with_the_methods'_highest_and_lowest_ionisation_energies": [1.8e-15, 2e-15]}, "kT = 5 eV": {"value": 1.4e-14, "with_the_methods'_highest_and_lowest_ionisation_energies": [1.4e-14, 1.5e-14]}, "kT = 10 eV": {"value": 8.5e-14, "with_the_methods'_highest_and_lowest_ionisation_energies": [8.4e-14, 8.6e-14]}}, "on_G₀W₀'s_levels": {"G₀W₀_levels_[binding_eV,kinetic_eV,electrons,make-up]": [[10.7, 33.5, 2, "53% C 2p, 23% H 1s"], [11.6, 29.9, 2, "44% C 2p, 32% H 1s"], [12.0, 34.0, 2, "72% C 2p, 24% H 1s"], [12.5, 27.7, 2, "41% H 1s, 41% C 2p"], [13.3, 29.0, 2, "57% C 2p, 42% H 1s"], [13.9, 26.6, 4, "58% C 2p, 36% H 1s"], [15.0, 24.6, 2, "40% H 1s, 33% C 2p"], [15.2, 25.8, 4, "65% C 2p, 28% H 1s"], [16.9, 27.7, 2, "44% C 2p, 31% H 1s"], [19.1, 33.5, 2, "34% C 2p, 26% H 1s"], [22.4, 35.4, 4, "48% C 2s, 33% H 1s"], [25.5, 34.9, 2, "62% C 2s"], [186.3, 296.2, 2, "99% B 1s", "DFT's"], [279.3, 435.5, 8, "99% C 1s", "DFT's"]], "BEB_cross_section_Å²": {"12 eV": 0.181, "15 eV": 1.53, "20 eV": 4.97, "30 eV": 9.96, "50 eV": 13.8, "70 eV": 14.5, "100 eV": 14.0, "200 eV": 10.9, "500 eV": 6.32, "1000 eV": 3.81}, "its_peak": {"eV": 72, "Å²": 14.5}, "BEB_rate_coefficient_for_Maxwellian_electrons_m³_per_s": {"kT = 2 eV": 2.2e-16, "kT = 3 eV": 2.2e-15, "kT = 5 eV": 1.7e-14, "kT = 10 eV": 9.7e-14}, "agreement": "Its first level, at 10.67 eV, is 3% above ωB97M-V's vertical ionisation energy. Its peak is 10% above that on Hartree–Fock's levels, and its rate at kT = 3 eV is 19% above theirs."}, "in_ωB97M-V": {"dipole_moment_D": 0.6, "mean_polarisability_Å³": 9.92}, "atoms_in_ωB97X-D3(BJ)_Å": "B 0.000 0.000 0.000; H 0.377 0.621 0.958; H -1.141 -0.379 -0.029; C 2.194 0.542 -1.278; C 1.006 -0.417 -1.124; C 0.341 -0.679 -2.483; C 1.506 -1.762 -0.530; H 2.694 0.718 -0.312; H 1.869 1.521 -1.669; H 2.943 0.136 -1.981; H -0.499 -1.386 -2.389; H 1.064 -1.102 -3.203; H -0.054 0.253 -2.920; H 2.247 -2.210 -1.215; H 0.688 -2.491 -0.406; H 1.999 -1.627 0.447", "run_times": ["ωB97X-D3(BJ) relaxations of a neutral species, with its vibrations, and its single points in four functionals and with spin–orbit coupling, and its ions at that structure, its Hartree–Fock orbitals and its dipole in small fields, in PySCF (16 atoms): 431 s on 4 vCPUs (Intel Xeon).", "ωB97X-D3(BJ) single points of a neutral and its cation, with the neutral's Hartree–Fock orbitals and G0W0 levels, in PySCF (16 atoms): 44 s on 4 vCPUs (AMD EPYC)."]}